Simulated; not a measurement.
{"formula": "ZrTiS4", "space_group": "P2/m", "property": "band gap", "method": {"name": "HSE06, without phonons or spin–orbit coupling, but for the values that name the coupling", "program": "dft", "known_error": "In our tests on 150 semiconductors to which it gave 1 to 4 eV, HSE06 missed the measured gap by 0.3 eV on average, and was up to about 1 eV too narrow in ionic ones."}, "notes": ["HSE06's band edges were sought on its k-mesh, at points where the ground state's bands lie at or near their edges, and where its own levels pointed to a narrower gap. So a place that symmetry doesn't fix is usually taken from those bands, and is only rough.", "Coordinates of k are in the reciprocal axes of the conventional cell."], "structure": {"cell": {"a": 6.149, "b": 3.549, "c": 5.79, "beta": 90.11}, "sites": [["Zr", "1a", 0, 0, 0], ["Ti", "1e", 0.5, 0.5, 0], ["S", "2m", 0.3467, 0, 0.2418], ["S", "2n", 0.1799, 0.5, 0.7504]], "relaxed_in": "r²SCAN+rVV10", "starting_structure": "a calculated one from the Alexandria database"}, "values": {"band_gap_eV": 1.05, "gap_type": "indirect", "valence_top_at": "near k = (0.13, 0.03, 0)", "conduction_bottom_at": "zone-boundary point k = (0.5, 0.5, −0.5)", "least_direct_gap_eV": 1.3, "least_direct_gap_at": "Γ", "band_gap_with_spin_orbit_eV": 1.04}, "ground_state": {"method": "r²SCAN+rVV10", "program": "dft", "energy_above_hull_meV_per_atom": 23, "band_gap_eV": 0.51, "magnetic_order": "none"}, "notes_on_the_results": {"notes": ["The gap with spin–orbit coupling is HSE06's, less the 0.01 eV that the coupling takes from the gap in r²SCAN on this structure."]}, "run_times": {"this_property": ["HSE06 single point with band energies (6 atoms, 128 k-points, bands at 5 k-points): 21 s on 16 vCPUs (AMD EPYC).", "r²SCAN single point, 2 runs (6 atoms): 6 s (72 k-points) and 11 s (288 k-points) on 4 vCPUs (AMD EPYC).", "r²SCAN single point with band energies (6 atoms, 168 k-points, bands at 291 k-points): 6 s on 16 vCPUs (AMD EPYC).", "r²SCAN single point with band energies, 2 runs (6 atoms, 168 k-points): 11 s (bands at 10 k-points) and 12 s (bands at 66 k-points) on 4 vCPUs (AMD EPYC).", "r²SCAN+SOC single point with band energies (6 atoms, 120 k-points, with a search for the band edges over many further k-points): 7 s on 16 vCPUs (AMD EPYC).", "Together these used 12 vCPU-minutes.", "Of these, the runs added for a study of the band edges with spin–orbit coupling (methods run: r²SCAN, r²SCAN+SOC) used 6.1 vCPU-minutes.", "A calculation may also rest on runs that weren't added for it."]}}